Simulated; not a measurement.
{"material": "Al0.75Sc0.25N with Ga on 8.33% of the cation sites, as a (0001) film at +1% biaxial strain", "wanted": "its permittivity, stiffness and piezoelectric constants", "series": ["Al0.75Sc0.25N with 4 X on cation sites, in a cell of 48 formula units, as a film at +1% strain: the element X changes", "Al0.75Sc0.25N with 4 Ga on cation sites, in a cell of 48 formula units, as a film: the strain changes", "Al0.75Sc0.25N with n Ga on cation sites, in a cell of 48 formula units, as a film at +1% strain: the number n changes"], "method": "Plane-wave PAW DFT in our DFT code, at 0 K, in a neutral periodic cell of 48 formula units, Al32Sc12Ga4N48, with a smooth cutoff centred at 570 eV (510 in HSE06). Structures were searched with the learned potential PET-MAD, and relaxed on the forces of r²SCAN+rVV10. The cations are in one fixed quasi-random arrangement. The film is a bulk cell with no surfaces, whose plane is held at this strain from the same composition's stress-free wurtzite phase (positive is tensile). Its height is free. Values in r²SCAN, PBEsol and LDA are each relaxed again in that functional, on its own lattice. Gaps are between the last filled and the first empty level on four k-points that include Γ, after a search for lower electronic states, and HSE06's are on the r²SCAN+rVV10 structures. Optical permittivities and Born charges are by perturbation theory, on k-points that our DFT code refines. The ions' harmonic response, the stiffness and the Berry phases are by finite differences on the k-point (¼, ¼, ¼).", "definitions": "Permittivities are relative and at fixed strain, stiffnesses are at fixed field, and piezoelectric constants are the proper ones. All are those of one domain, with no part from moving walls, hopping defects or a change of phase. Axis 3 is c, from a cation to the anion that it bonds along c, and the tensors are averaged about it. d33f = e33/C33 and e31f = e31 − e33·C13/C33 are a clamped film's, kt² = e33²/(e33² + ε₀·ε33·C33), and the sound speed is the longitudinal one at open circuit. Stiffnesses are the slopes of the stress in the strained state, and C13 is that of σ3. The effective polar frequency is that at which one vibration with all the Born charges' strength would give the ions' part of the permittivity. The shifts are means along axis 3, for a field or a strain along it, and linearity is tested only there. Coordinations are Hoppe's effective ones.", "known_errors": ["Mean errors of r²SCAN+rVV10 against measurements at room temperature, with marks that were set beforehand: undoped wurtzites' stiffness, 5% on 15 values (mark 10%); undoped wurtzites' piezoelectric constants, 17% on 6 values (mark 20%); undoped wurtzites' static permittivity, 8% on 5 values (mark 15%); AlScN's stiffness, 5% on 14 values (mark 10%) and 8% on 6 changes with doping (mark 50%); AlScN's piezoelectric constants e, 10% on 11 values (mark 20%) and 22% on 2 changes with doping (mark 50%); AlScN's piezoelectric constants d, 13% on 7 values (mark 30%); d33 in wurtzite alloys other than AlScN, 57% on 4 values (mark 30%), which misses; their gain in d33, 37% on 6 changes with doping (mark 50%); AlN alloys' coupling, 36% on 7 values (mark 30%) and 65% on 2 changes with doping (mark 50%), which misses; AlN alloys' sound speed, 6% on 5 values (mark 7%) and 20% on 3 changes with doping (mark 50%); AlN alloys' static permittivity, 19% on 8 values (mark 20%); wurtzites' optical permittivity, 12% on 11 values (mark 10%) and 37% on 5 changes with doping (mark 50%), which misses.", "For AlN and its alloys alone, the sizes were off by these amounts: static permittivity −35 to +15% (9 values); constants e −13 to +24% (14 values); constants d −22 to +28% (9 values); coupling −4 to +94% (7 values); stiffness −16 to +14% (19 values); optical permittivity −6 to −3% (3 values).", "Most alloys' measured values are films' or resonators', and laboratories differ by up to about half, so that error may not all be the method's. Strained films, GaN's piezoelectric constants and hosts other than AlN, GaN and ZnO weren't checked against measurements.", "Against denser k-meshes, in three alloys, the semilocal permittivities, stiffnesses and e33 moved by 0.2% at most, and the shears' e by under 2%.", "In 8 polar cells VASP, along our DFT code's patterns of shifts, differed on average by 12.6% in the ions' part of ε33, 1.2% in e33 and 0.3% in C33.", "In 12 nitride alloys, the standard deviation between two or three quasi-random arrangements was 0 to 8% in e33, 1 to 12% in d33f and 0 to 5% in ε33."], "phases": {"wurtzite": {"static_permittivity_33": {"r²SCAN+rVV10": 12.6, "r²SCAN": 12.6, "PBEsol": 13.49, "LDA": 13.26}, "static_permittivity_11": {"r²SCAN+rVV10": 9.35, "r²SCAN": 9.39, "PBEsol": 9.9, "LDA": 9.68}, "optical_permittivity_33": {"r²SCAN+rVV10": 5.12, "r²SCAN": 5.1, "PBEsol": 5.61, "LDA": 5.53}, "optical_permittivity_11": {"r²SCAN+rVV10": 4.9, "r²SCAN": 4.89, "PBEsol": 5.32, "LDA": 5.26}, "e33_C_per_m2": {"r²SCAN+rVV10": 2.42, "r²SCAN": 2.34, "PBEsol": 2.55, "LDA": 2.69}, "e31_C_per_m2": {"r²SCAN+rVV10": -0.66, "r²SCAN": -0.63, "PBEsol": -0.69, "LDA": -0.73}, "e15_C_per_m2": {"r²SCAN+rVV10": -0.21, "r²SCAN": -0.19, "PBEsol": -0.22, "LDA": -0.24}, "d33f_pm_per_V": {"r²SCAN+rVV10": 10.5, "r²SCAN": 10.06, "PBEsol": 12.31, "LDA": 12.6}, "e31f_C_per_m2": {"r²SCAN+rVV10": -1.98, "r²SCAN": -1.86, "PBEsol": -2.22, "LDA": -2.4}, "thickness_coupling_kt2_percent": {"r²SCAN+rVV10": 18.6, "r²SCAN": 17.4, "PBEsol": 20.8, "LDA": 22.4}, "C33_GPa": {"r²SCAN+rVV10": 231, "r²SCAN": 233, "PBEsol": 207, "LDA": 213}, "C11_GPa": {"r²SCAN+rVV10": 317, "r²SCAN": 316, "PBEsol": 299, "LDA": 314}, "C12_GPa": {"r²SCAN+rVV10": 139, "r²SCAN": 135, "PBEsol": 137, "LDA": 147}, "C13_GPa": {"r²SCAN+rVV10": 126, "r²SCAN": 123, "PBEsol": 124, "LDA": 133}, "C44_GPa": {"r²SCAN+rVV10": 109, "r²SCAN": 109, "PBEsol": 101, "LDA": 106}, "sound_speed_along_c_km_per_s": {"r²SCAN+rVV10": 8.92, "r²SCAN": 8.92, "PBEsol": 8.57, "LDA": 8.67}, "gap_eV": {"r²SCAN+rVV10": 3.73, "r²SCAN": 3.77, "PBEsol": 3.25, "LDA": 3.21, "HSE06": 4.61}, "lattice_constants_A": {"r²SCAN+rVV10": [3.256, 4.974], "r²SCAN": [3.259, 4.988], "PBEsol": [3.261, 4.965], "LDA": [3.236, 4.915]}, "what_explains_them_in_r²SCAN+rVV10": {"c_over_a": 1.528, "mean_u": 0.3943, "least_and_most_buckling_of_a_column_A": [0.31, 0.61], "volume_per_cation_site_A3": 22.83, "density_g_per_cm3": 3.567, "by_element": {"Al": {"coordination": 4.0, "bond_A": 1.909, "bader_charge_e": 2.49, "born_charge_11_33_e": [2.62, 2.75], "shift_against_N_pm_per_MV_per_cm": 0.26, "shift_against_N_pm_per_percent_of_strain": 1.08}, "Ga": {"coordination": 4.0, "bond_A": 1.963, "bader_charge_e": 1.64, "born_charge_11_33_e": [2.66, 2.78], "shift_against_N_pm_per_MV_per_cm": 0.3, "shift_against_N_pm_per_percent_of_strain": 1.06}, "Sc": {"coordination": 4.0, "bond_A": 2.083, "bader_charge_e": 1.89, "born_charge_11_33_e": [2.98, 3.29], "shift_against_N_pm_per_MV_per_cm": 0.47, "shift_against_N_pm_per_percent_of_strain": 2.4}, "N": {"coordination": 3.8, "bond_A": 1.943, "bader_charge_e": -2.27, "born_charge_11_33_e": [-2.71, -2.89]}}, "mean_stress_in_the_plane_GPa": 3.3, "effective_polar_frequency_11_33_per_cm": [605, 496], "ions'_part_of_the_permittivity_33": {"linear": 7.48, "between fields of ±1 MV/cm": 7.46}, "with_the_ions_clamped": {"e33_C_per_m2": -0.48, "C33_GPa": 375}, "ions'_part_of_e33_C_per_m2": {"linear": 2.91, "between strains of ±0.5%": 2.91}}}}, "changes": {"from": "Al0.75Sc0.25N with Ga on 8.33% of the cation sites, as a (0001) film at 0% biaxial strain", "the wurtzite phase's static permittivity along c": {"r²SCAN+rVV10": 0.63, "r²SCAN": 0.61, "PBEsol": 0.73, "LDA": 0.75, "methods_agree_on_the_sign": "yes"}, "the wurtzite phase's e33, in C/m²": {"r²SCAN+rVV10": 0.3, "r²SCAN": 0.29, "PBEsol": 0.34, "LDA": 0.35, "methods_agree_on_the_sign": "yes"}, "the wurtzite phase's d33 with its plane clamped, in pm/V": {"r²SCAN+rVV10": 2.18, "r²SCAN": 2.09, "PBEsol": 2.8, "LDA": 2.84, "methods_agree_on_the_sign": "yes"}, "the wurtzite phase's thickness coupling kt², in %": {"r²SCAN+rVV10": 4.3, "r²SCAN": 4.1, "PBEsol": 5.1, "LDA": 5.3, "methods_agree_on_the_sign": "yes"}, "the wurtzite phase's C33, in GPa": {"r²SCAN+rVV10": -24, "r²SCAN": -24, "PBEsol": -25, "LDA": -26, "methods_agree_on_the_sign": "yes"}}, "r²SCAN+rVV10_structure_of_the_wurtzite_phase": {"cell_A": [[9.767, 0.0, 0.0], [0.0, 11.278, 0.0], [0.0, 0.0, 9.948]], "fractional_positions": {"Al": "0.9987 0.0040 0.0011; 0.1607 0.2510 0.0036; 0.9985 0.1628 0.2520; 0.1617 0.4116 0.2496; 0.9933 0.0014 0.5028; 0.1530 0.2530 0.5002; 0.9943 0.1673 0.7524; 0.0006 0.4999 0.0008; 0.1563 0.9202 0.2574; 0.9945 0.4981 0.5029; 0.1563 0.7536 0.5079; 0.9902 0.6655 0.7487; 0.1584 0.9202 0.7480; 0.3298 0.1728 0.2622; 0.5027 0.4082 0.2599; 0.5097 0.2476 0.5002; 0.3329 0.4961 0.0098; 0.5020 0.7495 0.9983; 0.5075 0.9212 0.2577; 0.5107 0.7519 0.5052; 0.5044 0.9133 0.7464; 0.8369 0.2460 0.0020; 0.6695 0.1606 0.2576; 0.6746 0.9978 0.5050; 0.8343 0.2490 0.5023; 0.6755 0.1638 0.7476; 0.8383 0.7501 0.9994; 0.8375 0.9200 0.2538; 0.6771 0.5021 0.5038; 0.8338 0.7514 0.5036; 0.6766 0.6721 0.7533; 0.8401 0.9155 0.7493", "Ga": "0.1582 0.4155 0.7544; 0.0019 0.6706 0.2550; 0.8371 0.4153 0.7542; 0.6661 0.5023 0.9996", "Sc": "0.1562 0.7510 0.9885; 0.3300 0.0004 0.0044; 0.5026 0.2525 0.0001; 0.3325 0.9948 0.4835; 0.3278 0.1653 0.7344; 0.5059 0.4180 0.7381; 0.3318 0.6730 0.2432; 0.3275 0.4965 0.4837; 0.3340 0.6687 0.7408; 0.6732 0.9953 0.9912; 0.8355 0.4124 0.2419; 0.6692 0.6710 0.2423", "N": "0.9993 0.0029 0.1939; 0.1622 0.2471 0.1969; 0.9958 0.1637 0.4430; 0.1447 0.4105 0.4380; 0.9971 0.0050 0.6931; 0.1453 0.2533 0.6893; 0.9989 0.1682 0.9448; 0.1653 0.4167 0.9532; 0.0133 0.5066 0.1893; 0.1583 0.7636 0.1964; 0.9974 0.6643 0.4526; 0.1451 0.9118 0.4464; 0.9979 0.5038 0.6935; 0.1478 0.7562 0.7026; 0.9829 0.6551 0.9374; 0.1542 0.9273 0.9373; 0.3315 0.0035 0.2267; 0.5016 0.2438 0.2128; 0.3296 0.1834 0.4567; 0.5185 0.4118 0.4537; 0.3325 0.9829 0.6958; 0.5159 0.2399 0.6912; 0.3210 0.1745 0.9450; 0.4959 0.4272 0.9465; 0.3339 0.4837 0.2094; 0.5004 0.7679 0.1875; 0.3324 0.6846 0.4615; 0.5202 0.9113 0.4469; 0.3212 0.4936 0.6890; 0.5188 0.7527 0.6943; 0.3412 0.6589 0.9606; 0.4979 0.9059 0.9354; 0.6698 0.9997 0.2025; 0.8327 0.2336 0.1927; 0.6721 0.1619 0.4489; 0.8339 0.4142 0.4517; 0.6729 0.9978 0.7002; 0.8344 0.2476 0.6931; 0.6804 0.1711 0.9365; 0.8379 0.4121 0.9566; 0.6530 0.4932 0.1952; 0.8454 0.7613 0.1896; 0.6713 0.6660 0.4510; 0.8349 0.9156 0.4465; 0.6829 0.5124 0.6949; 0.8350 0.7540 0.6939; 0.6705 0.6725 0.9494; 0.8510 0.9090 0.9392"}}, "run_times": ["one phase's search with PET-MAD, and its r²SCAN+rVV10 relaxations in our DFT code, 2 runs (96 atoms): 196 to 245 s each on 8 vCPUs (AMD EPYC).", "one phase's r²SCAN+rVV10 relaxations in our DFT code as a clamped film, with starts and steps from PET-MAD (96 atoms): 230 s on 8 vCPUs (Intel Xeon).", "r²SCAN+rVV10 relaxations and responses to fields and strains, for 1 phase, in our DFT code (96 atoms): 610 s on 16 vCPUs (AMD EPYC).", "the phases relaxed again in r²SCAN, in our DFT code, with steps from PET-MAD (96 atoms): 154 s on 8 vCPUs (Intel Xeon).", "r²SCAN relaxations and responses to fields and strains, for 1 phase, in our DFT code (96 atoms): 713 s on 16 vCPUs (Intel Xeon 6975P-C).", "the phases relaxed again in PBEsol, in our DFT code, with steps from PET-MAD (96 atoms): 127 s on 8 vCPUs (AMD EPYC 9755).", "PBEsol relaxations and responses to fields and strains, for 1 phase, in our DFT code (96 atoms): 941 s on 16 vCPUs (AMD EPYC).", "the phases relaxed again in LDA, in our DFT code, with steps from PET-MAD (96 atoms): 126 s on 8 vCPUs (Intel Xeon).", "LDA relaxations and responses to fields and strains, for 1 phase, in our DFT code (96 atoms): 244 s on 16 vCPUs (AMD EPYC).", "HSE06 single points in our DFT code, with a search for lower electronic states (96 atoms): 166 s on 16 vCPUs (Intel Xeon)."]}